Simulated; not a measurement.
{"material": "amorphous SiO₂/largely crystalline HfO₂ with an oxide layer of 75% B and 25% Ba", "family": "dipole layers between amorphous silica and largely crystalline hafnia", "design": {"dopant": "B", "codopant": "Ba", "share": 25}, "added_cations_1e14_per_cm2": {"B": 5.44, "Ba": 1.81}, "method": "Learned potentials made this structure. NEP89 quenched the two films, and PET-MAD relaxed them, and then, with every mass set to 25 u, melted the middle of the stack at 5000 K, held it at 3200 K for 4.5 ps, cooled it to 1400 K in 9 ps and then to 100 K, and relaxed it. r²SCAN at 500 eV (PAW, Γ point, dipole correction) then relaxed it for up to 12 steps, towards 0.12 eV/Å. Atoms tagged 0 stayed where the potentials put them, and those tagged 2 moved as one body. The undoped stacks' and crystalline oxides' values were calculated beforehand in the DFT code, with the same PAW files. A threshold shift is the vacuum step of a blank, which is the same stack with a layer of HfO₂, less this stack's.", "check_against_measurements": "This method missed its check: for six elements, differences between mean shifts were 0.32 V off, where 0.25 was allowed and predicting no change gives 0.44. That supports a large change's direction, and not its size. The other quantities are unchecked. No measured shift was compared for B. No measured shift was compared for Ba.", "limits": "There is no silicon channel, gate metal or fixed charge, and the layer was put at the interface by hand. The potentials have no explicit long-range electrostatics. PET-MAD's energies favour large dipoles more than r²SCAN's do, so it probably exaggerates differences between layers. The slab's free faces can set its gap. The melt's height is fixed by an assumed volume for each oxide, which the added thickness mostly repeats.", "note": "This is one small glass. Its step scatters from glass to glass by 0.6 to 1.2 V, depending on the layer, so only the mean of many is a prediction. A state's shares are as the DFT code divides it among the atoms, and another division would give other shares.", "zero_of_the_shifts": "The blank only adds HfO₂ to HfO₂, which should shift nothing, yet its vacuum step lies 0.26 ± 0.05 V from that of the stack with no layer, for an unknown cause. So the zero of these shifts is unsure by about that much, and those from the blank were mostly more negative than the measured ones.", "threshold_shift_of_all_cells_V": {"mean": -0.662, "standard_error": 0.083, "cells": 128, "mean_from_the_stack_with_no_layer": -0.397}, "r2SCAN": {"vacuum_step_hafnia_less_silica_eV": -0.651, "slab_gap_eV": 4.102, "highest_filled_state_shares": {"O": 0.94, "Si": 0.04, "Hf": 0.0, "Ba": 0.01, "B": 0.0}, "lowest_empty_state_shares": {"O": 0.39, "Si": 0.0, "Hf": 0.61, "Ba": 0.0, "B": 0.0}, "threshold_shift_V": -0.968, "largest_force_left_eV_per_angstrom": 0.105, "dopants": {"B": {"effective_coordination_number": 2.97, "oxygen_bond_angstrom": 1.373, "share_of_its_oxygens_on_Si": 0.25, "share_of_its_oxygens_on_Hf": 0.56}, "Ba": {"effective_coordination_number": 4.92, "oxygen_bond_angstrom": 2.706, "share_of_its_oxygens_on_Si": 0.45, "share_of_its_oxygens_on_Hf": 0.64}}, "Si_O_Si_bridges": 44, "oxygens_on_one_Si": 8, "O_O_bonds": 0}, "structure_from_the_learned_potentials": {"cell_angstrom": [10.5, 10.5, 29.0], "elements": "O O O O O O Si Si O Si Si O Si Si O O O Si O O O O O Si O Si O O O O O O Si O O Si Si Si O Si O O O O Si O O O Si O O Si Si Si O Si O O O Si O Si O O O Si O O O Si O O O Hf O Hf O O Hf O O O O O Hf Hf O O O O O O Hf O Hf O O O O Hf O O O O O O Hf Hf Hf Hf O O Hf O O O Hf Hf O O O Hf O O O Hf Hf Hf O Hf O O O Hf Hf O O Hf O O O O O Hf O Ba O B O O B B O O O O O B B B O O Ba", "tags": "0100101101011100000011111000011001011101100101010000111000100011111111112112211222121222121121121111222111121211222221222121222221211211121121111111111111111111111", "positions_angstrom": [[6.141, 8.973, 7.373], [0.721, 3.857, 12.841], [9.391, 1.949, 9.133], [10.166, 5.298, 6.327], [0.966, 7.679, 9.861], [6.963, 2.756, 8.485], [8.35, 3.163, 9.182], [0.412, 9.113, 13.787], [1.742, 6.793, 5.555], [4.434, 8.666, 10.504], [8.683, 5.002, 6.933], [8.774, 0.295, 11.209], [1.465, 2.914, 13.961], [3.213, 10.066, 15.066], [5.403, 3.307, 6.528], [3.148, 7.397, 7.732], [1.824, 9.548, 8.056], [3.17, 6.574, 6.327], [3.683, 3.306, 8.505], [4.172, 9.455, 9.122], [4.544, 9.72, 14.071], [8.883, 1.354, 15.934], [9.661, 5.209, 11.229], [3.229, 3.778, 10.032], [5.336, 7.383, 10.154], [0.199, 6.823, 6.077], [8.494, 9.266, 6.649], [4.538, 7.1, 5.599], [6.724, 8.22, 5.078], [3.661, 2.518, 10.933], [2.279, 3.762, 15.045], [7.877, 6.436, 6.712], [0.592, 8.653, 8.643], [1.652, 4.183, 10.34], [10.077, 9.801, 9.126], [9.025, 0.404, 9.62], [1.559, 7.732, 11.356], [5.452, 10.399, 12.902], [7.638, 0.006, 8.887], [8.112, 4.698, 11.448], [5.136, 1.458, 12.805], [3.407, 5.007, 6.579], [8.854, 4.558, 8.506], [1.466, 6.236, 11.987], [5.357, 8.448, 6.016], [4.345, 3.934, 13.061], [4.016, 9.436, 6.358], [2.52, 1.968, 13.16], [8.147, 7.855, 5.867], [7.968, 3.675, 6.248], [6.979, 1.038, 6.54], [7.304, 10.127, 7.361], [3.922, 2.478, 12.522], [5.457, 5.797, 9.982], [5.248, 9.621, 11.51], [4.506, 4.257, 7.494], [0.11, 7.644, 7.479], [5.345, 5.358, 8.408], [7.051, 10.181, 13.227], [3.329, 9.028, 7.806], [9.567, 7.525, 5.099], [6.842, 2.643, 6.876], [8.011, 3.277, 10.735], [9.626, 10.164, 13.642], [3.106, 8.188, 11.275], [8.482, 0.412, 12.795], [4.14, 5.042, 10.549], [1.821, 9.838, 14.275], [6.878, 5.565, 10.817], [0.743, 4.85, 11.555], [0.71, 8.78, 12.201], [8.65, 9.074, 19.193], [10.34, 3.593, 23.92], [3.374, 9.442, 18.314], [10.082, 5.273, 20.292], [10.338, 10.283, 22.395], [5.089, 9.165, 22.108], [7.073, 5.238, 20.297], [5.228, 6.336, 19.725], [5.088, 6.443, 21.909], [5.089, 3.913, 22.099], [6.837, 3.594, 23.918], [5.17, 2.692, 17.758], [8.588, 9.168, 22.102], [5.236, 1.614, 19.639], [6.838, 5.032, 22.389], [10.341, 6.399, 23.86], [10.336, 1.15, 23.872], [6.707, 0.015, 20.263], [1.588, 9.163, 22.103], [3.122, 4.727, 17.271], [5.093, 3.721, 15.309], [1.588, 7.691, 23.492], [3.234, 10.41, 20.212], [3.538, 2.835, 16.508], [8.59, 3.918, 22.106], [8.976, 3.395, 14.834], [3.338, 9.006, 16.282], [8.54, 6.31, 18.161], [6.607, 9.186, 18.574], [5.096, 1.192, 21.911], [8.589, 6.445, 21.906], [3.336, 8.839, 23.922], [9.855, 9.932, 16.973], [0.033, 7.776, 20.106], [1.67, 0.164, 18.244], [6.435, 4.155, 16.891], [1.589, 2.444, 23.497], [8.593, 3.972, 19.435], [5.088, 7.692, 23.495], [3.316, 5.662, 20.197], [1.01, 5.107, 18.202], [10.341, 5.03, 22.389], [3.339, 6.396, 23.864], [1.593, 6.44, 21.906], [10.337, 8.84, 23.919], [3.338, 10.277, 22.394], [0.205, 9.251, 18.658], [6.838, 6.4, 23.863], [6.839, 8.841, 23.921], [8.59, 1.198, 21.911], [1.747, 1.536, 19.736], [1.59, 3.911, 22.102], [6.71, 7.779, 20.055], [3.34, 3.59, 23.919], [3.34, 5.029, 22.389], [8.588, 7.695, 23.491], [5.09, 2.446, 23.493], [3.341, 1.148, 23.863], [8.554, 0.901, 19.778], [1.585, 1.191, 21.914], [4.718, 8.021, 18.711], [5.087, 0.081, 18.235], [6.839, 10.283, 22.396], [8.615, 7.126, 20.0], [10.481, 0.058, 20.224], [8.141, 3.596, 17.614], [8.589, 2.445, 23.498], [1.857, 7.942, 18.456], [9.924, 2.438, 19.604], [6.843, 1.151, 23.871], [7.169, 2.484, 19.873], [7.859, 4.403, 13.032], [1.424, 6.33, 19.726], [1.906, 2.848, 17.932], [6.662, 7.452, 14.355], [5.667, 5.437, 18.067], [8.898, 0.372, 16.886], [7.444, 5.811, 16.077], [4.674, 5.9, 14.378], [4.688, 4.578, 14.239], [9.625, 2.211, 15.22], [3.477, 2.459, 19.997], [3.373, 1.046, 15.679], [7.19, 7.966, 17.015], [8.273, 1.996, 13.096], [7.863, 0.469, 17.824], [8.362, 3.254, 13.639], [1.992, 4.247, 17.856], [7.73, 6.686, 17.096], [0.122, 7.82, 14.637], [0.383, 1.989, 14.758], [2.179, 6.556, 15.556]]}, "structure_after_r2SCAN": {"cell_angstrom": [10.5, 10.5, 29.0], "elements": "O O O O O O Si Si O Si Si O Si Si O O O Si O O O O O Si O Si O O O O O O Si O O Si Si Si O Si O O O O Si O O O Si O O Si Si Si O Si O O O Si O Si O O O Si O O O Si O O O Hf O Hf O O Hf O O O O O Hf Hf O O O O O O Hf O Hf O O O O Hf O O O O O O Hf Hf Hf Hf O O Hf O O O Hf Hf O O O Hf O O O Hf Hf Hf O Hf O O O Hf Hf O O Hf O O O O O Hf O Ba O B O O B B O O O O O B B B O O Ba", "tags": "0100101101011100000011111000011001011101100101010000111000100011111111112112211222121222121121121111222111121211222221222121222221211211121121111111111111111111111", "positions_angstrom": [[6.141, 8.973, 7.373], [0.774, 3.934, 12.915], [9.391, 1.949, 9.133], [10.166, 5.298, 6.327], [0.981, 7.724, 9.89], [6.963, 2.756, 8.485], [8.35, 3.164, 9.188], [0.538, 9.233, 13.851], [1.742, 6.793, 5.555], [4.47, 8.686, 10.515], [8.683, 5.002, 6.933], [8.824, 0.324, 11.218], [1.531, 3.016, 14.052], [3.351, 10.148, 15.13], [5.403, 3.307, 6.528], [3.148, 7.397, 7.732], [1.824, 9.548, 8.056], [3.17, 6.574, 6.327], [3.683, 3.306, 8.505], [4.172, 9.455, 9.122], [4.662, 9.773, 14.115], [8.914, 1.459, 16.021], [9.689, 5.199, 11.241], [3.249, 3.792, 10.049], [5.362, 7.401, 10.14], [0.199, 6.823, 6.077], [8.494, 9.266, 6.649], [4.538, 7.1, 5.599], [6.724, 8.22, 5.078], [3.696, 2.563, 10.981], [2.378, 3.844, 15.126], [7.877, 6.436, 6.712], [0.592, 8.653, 8.643], [1.676, 4.197, 10.378], [10.077, 9.801, 9.126], [9.03, 0.406, 9.626], [1.595, 7.775, 11.385], [5.533, 10.445, 12.904], [7.638, 0.006, 8.887], [8.13, 4.713, 11.45], [5.176, 1.492, 12.801], [3.407, 5.007, 6.579], [8.854, 4.558, 8.506], [1.479, 6.279, 11.999], [5.357, 8.448, 6.016], [4.438, 3.978, 13.13], [4.016, 9.436, 6.358], [2.566, 2.064, 13.227], [8.147, 7.855, 5.867], [7.968, 3.675, 6.248], [6.979, 1.038, 6.54], [7.304, 10.127, 7.361], [3.972, 2.542, 12.575], [5.48, 5.811, 9.98], [5.293, 9.638, 11.526], [4.506, 4.257, 7.494], [0.11, 7.644, 7.479], [5.345, 5.358, 8.408], [7.138, 10.254, 13.223], [3.329, 9.028, 7.806], [9.567, 7.525, 5.099], [6.842, 2.643, 6.876], [8.013, 3.29, 10.737], [9.763, 10.296, 13.65], [3.149, 8.202, 11.29], [8.576, 0.484, 12.813], [4.161, 5.061, 10.548], [1.967, 9.941, 14.311], [6.908, 5.569, 10.782], [0.774, 4.877, 11.595], [0.8, 8.833, 12.269], [8.771, 9.224, 19.347], [10.471, 3.722, 24.055], [3.49, 9.536, 18.414], [10.21, 5.409, 20.424], [10.469, 10.412, 22.53], [5.219, 9.294, 22.243], [7.217, 5.383, 20.434], [5.365, 6.455, 19.851], [5.219, 6.572, 22.044], [5.22, 4.042, 22.234], [6.967, 3.722, 24.053], [5.313, 2.799, 17.84], [8.719, 9.297, 22.237], [5.397, 1.751, 19.752], [6.969, 5.16, 22.524], [10.472, 6.528, 23.995], [10.467, 1.278, 24.007], [6.83, 0.161, 20.395], [1.718, 9.292, 22.238], [3.273, 4.804, 17.349], [5.223, 3.824, 15.38], [1.718, 7.82, 23.627], [3.309, 10.477, 20.334], [3.69, 2.919, 16.579], [8.72, 4.047, 22.241], [8.954, 3.479, 14.883], [3.479, 9.095, 16.355], [8.67, 6.492, 18.278], [6.721, 9.324, 18.717], [5.227, 1.321, 22.046], [8.719, 6.574, 22.041], [3.466, 8.968, 24.057], [9.952, 10.097, 17.112], [0.161, 7.905, 20.223], [1.798, 0.257, 18.339], [6.572, 4.285, 16.984], [1.719, 2.573, 23.632], [8.724, 4.108, 19.568], [5.218, 7.821, 23.63], [3.45, 5.794, 20.321], [1.198, 5.164, 18.377], [10.471, 5.158, 22.524], [3.47, 6.525, 23.999], [1.724, 6.569, 22.041], [10.467, 8.969, 24.054], [3.469, 10.406, 22.529], [0.32, 9.369, 18.771], [6.968, 6.528, 23.998], [6.97, 8.97, 24.056], [8.72, 1.327, 22.046], [1.902, 1.61, 19.862], [1.721, 4.04, 22.237], [6.834, 7.916, 20.188], [3.47, 3.719, 24.054], [3.47, 5.158, 22.524], [8.718, 7.824, 23.626], [5.221, 2.574, 23.628], [3.472, 1.277, 23.998], [8.696, 1.029, 19.918], [1.715, 1.32, 22.049], [4.837, 8.13, 18.836], [5.185, 0.201, 18.376], [6.969, 10.412, 22.531], [8.74, 7.268, 20.14], [10.625, 0.183, 20.341], [8.266, 3.76, 17.744], [8.72, 2.574, 23.632], [1.975, 8.033, 18.547], [10.037, 2.564, 19.72], [6.974, 1.28, 24.006], [7.312, 2.621, 20.0], [7.877, 4.439, 13.031], [1.556, 6.45, 19.862], [2.102, 2.915, 18.058], [6.61, 7.607, 14.555], [5.812, 5.538, 18.2], [8.969, 0.509, 17.016], [7.547, 5.974, 16.202], [4.703, 5.971, 14.443], [4.764, 4.648, 14.307], [9.645, 2.326, 15.3], [3.628, 2.537, 20.139], [3.542, 1.132, 15.719], [7.29, 8.125, 17.141], [8.38, 2.065, 13.104], [7.945, 0.61, 17.96], [8.396, 3.317, 13.664], [2.18, 4.314, 17.993], [7.849, 6.851, 17.22], [0.231, 7.987, 14.757], [0.418, 2.141, 14.862], [2.213, 6.618, 15.71]]}, "run_times": ["melt and quench of 2 cells with the learned potential PET-MAD, 64 runs (163 atoms): 2,264 to 5,945 s each on 4 vCPUs (AMD EPYC, Intel Xeon).", "r²SCAN relaxation, 128 runs (163 atoms): 100 to 1,123 s each on 16 vCPUs (AMD EPYC, Intel Xeon).", "HSE06 single point, 4 runs (163 atoms): 363 to 443 s each on 16 vCPUs (AMD EPYC)."]}